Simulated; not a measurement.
{"formula": "La12Ni6O25", "space_group": "C222", "property": "Bader charges", "method": {"name": "r²SCAN+U (U = 2.4 eV on Ni), with Bader's analysis of the density", "program": "our DFT code", "known_error": "In our tests on over 100 crystals, our DFT code's and VASP's mean charges of an element differed by 0.01 e in the median, and by about 0.3 e at most, in perchlorates, where our DFT code's match a calculation with all the electrons."}, "notes": ["Sites are numbered by element in the order of the structure's list, and are given only where an element's atoms differ by 0.05 e or more.", "A Bader charge is not an oxidation state: in a salt it's usually smaller, and in an alloy it also counts how the atoms share the space.", "Our own script averages the atoms' charges, and gives any maximum of the density on a bond between two like atoms of a non-metal or metalloid to those atoms.", "Electrons between the atoms, as in an electride, count as an atom's unless the density has a maximum there.", "The remaining notes are on the crystal's structure and ground state.", "r²SCAN+U can choose the wrong magnetic order, or give one to a crystal that really has none."], "caution": "The crystal's structure or ground state is in some doubt; see the notes after the results.", "structure": {"cell": {"a": 5.522, "b": 38.131, "c": 5.446}, "sites": [["La", "8l", 0.2378, 0.1294, 0.7581], ["La", "8l", 0.2393, 0.2959, 0.251], ["La", "8l", 0.2487, 0.465, 0.7515], ["Ni", "4k", 0.25, 0.25, 0.7494], ["Ni", "8l", 0.2448, 0.4172, 0.2551], ["O", "2a", 0, 0, 0], ["O", "4g", 0, 0.0816, 0], ["O", "4g", 0, 0.2465, 0], ["O", "4g", 0, 0.4135, 0], ["O", "4h", 0, 0.084, 0.5], ["O", "4h", 0, 0.2462, 0.5], ["O", "4h", 0, 0.4059, 0.5], ["O", "8l", 0.1888, 0.4707, 0.3015], ["O", "8l", 0.2083, 0.1442, 0.2304], ["O", "8l", 0.2079, 0.3078, 0.7431]], "relaxed_in": "r²SCAN+U (U = 2.4 eV on Ni)", "starting_structure": "a calculated one from the Materials Project"}, "values": {"mean_charges_e": {"La": 2.1, "Ni": 1.33, "O": -1.33}, "charges_of_unlike_sites_e": {"O1": -1.31, "O2": -1.29, "O3": -1.31, "O4": -1.29, "O5": -1.29, "O6": -1.31, "O7": -1.27, "O8": -1.34, "O9": -1.38, "O10": -1.39}, "mean_basin_volumes_Å3": {"La": 18.0, "Ni": 7.9, "O": 12.4}}, "ground_state": {"method": "r²SCAN+U", "program": "our DFT code", "energy_above_hull_meV_per_atom": 24, "magnetic_order": "ferrimagnetic", "kind_of_order_is_decided_in_this_method": false}, "notes_on_the_results": {"notes": ["The remaining notes are on the crystal's structure and ground state.", "The crystal's relaxation began in space group P1 with 43 atoms in the primitive cell, and ended within 0.03 Å of the higher symmetry of space group C222.", "The magnetic order is undecided, since the lowest states are too close to rank with confidence.", "The ground state's Fermi level lies about 1.5 eV below a gap of about 0.7 eV, with 2 holes between them for every 43 atoms.", "The crystal comes out as a metal with its U, which suits insulators: a U favours moments, and an order of charges or orbitals that would open a gap can be missed."]}, "run_times": {"this_property": ["Our DFT code, r²SCAN+U single point with Bader charges (43 atoms, 168 k-points, spin-polarised): 7.3 min on 32 vCPUs (AMD EPYC)."]}}